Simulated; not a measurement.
{"formula": "Ba12Pt5Ag", "space_group": "C2/m", "property": "plasma frequency and Fermi velocity", "method": {"name": "r²SCAN+rVV10", "program": "The DFT code and BoltzTraP2 26.3.1", "known_error": "In our tests on 28 metals, its plasma frequencies missed the measured ones by 13% in the median and were mostly too high, most of all in the magnets Fe and FeSn, at 1.7 and 2.6 times the measured."}, "notes": ["BoltzTraP2 interpolated the bands from 621 irreducible k-points. The sums over the Fermi surface are at 300 K, without spin–orbit coupling. The plasma frequency is Drude's, unscreened. All electrons are taken to have one mean free path λ, which isn't calculated. Correlations that make electrons heavier are left out."], "structure": {"cell": {"a": 7.928, "b": 13.732, "c": 15.247, "beta": 100}, "sites": [["Ba", "4i", 0.1863, 0, 0.6163], ["Ba", "4i", 0.3712, 0, 0.1128], ["Ba", "8j", 0.1301, 0.1666, 0.8903], ["Ba", "8j", 0.2151, 0.3238, 0.6164], ["Pt", "2a", 0, 0, 0], ["Pt", "4g", 0, 0.3343, 0], ["Pt", "4h", 0, 0.1667, 0.5], ["Ag", "2d", 0, 0.5, 0.5]], "relaxed_in": "r²SCAN+rVV10", "starting_structure": "a calculated one from the Alexandria database"}, "values": {"plasma_frequency_eV": 2.16, "rms_fermi_velocity_1e5_m_per_s": 3.95, "resistivity_times_mean_free_path_1e-16_ohm_m2": 42.7, "lowest_plasma_frequency_eV": 1.96, "highest_plasma_frequency_eV": 2.51, "resistivity_times_mean_free_path_along_best_axis_1e-16_ohm_m2": 32.8, "resistivity_times_mean_free_path_along_worst_axis_1e-16_ohm_m2": 50.7}, "ground_state": {"method": "r²SCAN+rVV10", "program": "dft", "energy_above_hull_meV_per_atom": 14, "magnetic_order": "none"}, "notes_on_the_results": {"notes": ["The plasma frequency is 2.51 eV at 2° from c, 1.98 at 2° from the normal to the bc plane and 1.96 along b, with a root mean square of 2.16. On their own k-mesh, these sums have 0.52 states per eV and atom at the Fermi level.", "The resistivity times λ is 32.8 × 10⁻¹⁶ Ω m² along c, 49.9 normal to the bc plane and 50.7 along b, with a harmonic mean of 42.7."]}, "run_times": {"this_property": ["r²SCAN+rVV10 single point with band energies, 7 runs (18 atoms, 60 k-points): from 30 s (bands at 34 k-points) to 2.3 min (bands at 621 k-points) on 16 vCPUs (AMD EPYC), summing to 9.5 min.", "BoltzTraP2, band interpolation and Boltzmann transport, 4 runs (18 atoms, 10 bands): from 2 s (34 irreducible k-points) to 3 s (621 irreducible k-points) on 4 vCPUs (AMD EPYC), summing to 11 s.", "Together these used 2.5 vCPU-hours."]}}